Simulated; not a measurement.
{"step": "NH3* + O* → NH2* + OH*", "face": "Co(0001)", "about": "Part of a network of reactions for the thermal atomic layer deposition of Co on itself. The slab was cut from the crystal at rev-vdW-DF2's lattice (a = 2.478, c = 4.003 Å), and is 6.0 Å thick, with its lowest 50% of atoms held. It's a magnet in rev-vdW-DF2, with up to 1.7 μB on an atom, and the learned potentials that proposed its structures take no spin. In rev-vdW-DF2's tests of this slab with Cl, CO and an adatom, a finer k-mesh than the energies' moved an energy of adsorption by up to 0.02 eV (1.2%), a wider cell (where the site was the same) by 0.01 eV (0.7%), and more held layers by 0.02 eV (0.9%), where the percentages are of those energies' mean size. r²SCAN+rVV10 makes the clean slab a stronger magnet than rev-vdW-DF2 does (1.80 μB an atom against 1.67), and can stand apart on it: counted from CH₄ and H₂, it puts a C atom 0.67 eV higher, against at most 0.13 on the pure metals without spin.", "method": "Plane-wave PAW DFT in our DFT code. rev-vdW-DF2 made the structures and vibrations, from starts that learned potentials proposed, and r²SCAN+rVV10, optB88-vdW and RPBE are single points on those structures. optB88-vdW is close kin to rev-vdW-DF2, so their agreement shows little, and RPBE has no dispersion, so it binds large fragments too weakly. A star marks what is adsorbed. Each fragment is alone in its cell on a clean face, where a film that grows is crowded and rough. Energies are electronic, with no zero-point energy unless they say so. The slab is Co64, with its lowest 32 atoms held, in a cell of 0.85 nm² by 22.5 Å, with a dipole correction. Its k-mesh is 2×2 shifted for structures and 3×3 shifted for energies, which are extrapolated from a Gaussian smearing of 0.2 eV. Each energy had a search for lower electronic states. rev-vdW-DF2's also tested for a magnet, and the other methods have spin only where it found one. Wavenumbers are with the slab held still, so by the reduced mass the stretch of a bond to one of its atoms is too low, by up to about half where that atom is much the lighter. Reactants and products are each at their lowest found, and apart, from runs that aren't among those timed here. Atoms count as bonded within 1.22 times the sum of their covalent radii plus 0.1 Å, and hollows of different stacking aren't told apart.", "search": "The learned potential PET-MAD began 18 scans and 40 guesses with the bonds half made, and refined the lowest, which it also tried at 24 other places. Another learned potential climbed from 32 copies of the lowest tops. DFT tried 4 of the lowest paths, and a lower one may exist. Moves between sites and conformers are taken to be faster than the step. One calculator jumped between all these structures, which is the likely cause of any warning on its trajectory's energy.", "known_errors": ["Against 15 barriers of small molecules on Ru, Rh, Ir and NiAl, derived from measurements (three are those of functionals that match molecular beams, one of them RPBE), the mean absolute error was 0.41 eV (46% of the mean size) in rev-vdW-DF2, 0.50 (55%) in r²SCAN+rVV10, 0.35 (39%) in optB88-vdW and 0.16 (18%) in RPBE. On average rev-vdW-DF2 put the 7 from the gas 0.56 eV (77%) too low, the 5 splittings on the surface 0.29 eV (31%) too low and the 3 recombinations 0.28 eV (22%) too high. In rev-vdW-DF2, 29 differences between them of over 0.2 eV (0.87 on average) were 58% off, and 86% had the right sign. So rev-vdW-DF2 missed our pass mark (0.2 eV and 25%, with differences under 50% off and 85% right in sign). RPBE met it. Trends between faces are barely tested. No measured case had a halogen, a precursor or a large ligand, or was on Mo or a silicide.", "A random 162 steps were searched again on PET-MAD alone, about three times as hard and from another seed. In rev-vdW-DF2 its top was over 0.1 eV lower (about 14% of a typical barrier) in 24, and that much higher in 11. Only 10 of the lower ones were converged saddles that lead to the products, and those were at most 0.5 eV lower.", "As a test of the program alone, VASP made r²SCAN+rVV10 single points on the same structures for 1099 steps of smaller fragments without spin. Its barriers differed from our DFT code's by a mean 0.004 eV (0.6% of their mean size), and by at most 0.03."], "outcome": "The top is a saddle that was converged on DFT's forces, with a negative curvature along its mode. DFT relaxations from its two sides gave the structures before and after it. Those could stop at 0.05 eV/Å, so either may be a shelf and no true minimum.", "top_above_the_reactants_eV": {"rev-vdW-DF2": 0.91, "r²SCAN+rVV10": 0.7, "optB88-vdW": 0.9, "RPBE": 0.96, "range": "0.26 eV, 30% of their mean size (0.21 eV without RPBE)"}, "reaction_energy_eV": {"rev-vdW-DF2": 0.24, "r²SCAN+rVV10": -0.07, "optB88-vdW": 0.25, "RPBE": 0.37, "range": "0.44 eV, 189% of their mean size (0.32 eV without RPBE)", "signs": "differ"}, "rates": {"about": "By transition-state theory, at kT/h over the highest in free energy of the top and the two sides, with no tunnelling, diffusion or count of equivalent paths. Where two fragments meet, a constant is per site, and is to be multiplied by both coverages. The adsorbate's atoms vibrate harmonically on a rigid slab, with imaginary modes and those under 50 cm⁻¹ raised to that, which understates the entropy of what is loosely bound.", "°C": [200, 300, 400], "forward": {"rev-vdW-DF2_zero_point_change_to_the_top_eV": -0.11, "rev-vdW-DF2_prefactor_over_the_top_at_300_°C_per_s": "3.5e+12", "log10_rate_constant_per_s": {"rev-vdW-DF2": [4.0, 5.5, 6.6], "r²SCAN+rVV10": [6.2, 7.4, 8.2], "optB88-vdW": [4.1, 5.6, 6.7], "RPBE": [3.4, 5.1, 6.2], "range": [2.8, 2.3, 2.0], "range_without_RPBE": [2.2, 1.9, 1.6]}}, "backward": {"rev-vdW-DF2_zero_point_change_to_the_top_eV": -0.05, "rev-vdW-DF2_prefactor_over_the_top_at_300_°C_per_s": "1.2e+13", "log10_rate_constant_per_s": {"rev-vdW-DF2": [6.4, 7.6, 8.5], "r²SCAN+rVV10": [5.4, 6.8, 7.8], "optB88-vdW": [6.7, 7.8, 8.7], "RPBE": [7.3, 8.3, 9.1], "range": [1.9, 1.5, 1.3], "range_without_RPBE": [1.3, 1.0, 0.9]}}}, "in_rev-vdW-DF2": {"apart": {"NH3*": "N to 1 Co", "O*": "O to 3 Co", "NH2*": "N to 2 Co", "OH*": "O to 3 Co"}, "along_the_path": {"before": {"eV_against_the_top_on_the_structures_mesh": -1.06, "parting_N1–H3_Å": 1.03, "forming_H3–O5_Å": 2.17, "bonded": "N to 1 Co; O to 3 Co"}, "top": {"eV_against_the_top_on_the_structures_mesh": 0.0, "parting_N1–H3_Å": 2.04, "forming_H3–O5_Å": 1.0, "bonded": "N to 1 Co; O to 3 Co"}, "after": {"eV_against_the_top_on_the_structures_mesh": -0.64, "parting_N1–H3_Å": 4.09, "forming_H3–O5_Å": 0.97, "bonded": "N to 2 Co; O to 3 Co"}}, "at_the_top": {"bonds_to_the_slab_Å": {"N1–Co(s)": [1.88], "O5–Co(s)": [1.98, 1.98, 2.06]}, "own_bonds_Å": {"N1–H2": 1.02, "N1–H4": 1.02, "H3–O5": 1.0}, "bader_charge_e": -0.94, "bader_charges_e": {"N1": -1.08, "H2": 0.34, "H3": 0.59, "H4": 0.34, "O5": -1.15}, "work_function_eV": {"clean": 5.21, "with_it": 4.7}, "d_band_centre_of_the_bonded_atoms_when_clean_eV": -1.39, "moment_of_the_cell_μB": {"clean": 106.89, "with_it": 106.92}, "largest_move_of_a_slab_atom_Å": 0.17, "wavenumbers_cm-1": "133i 99 165 261 283 390 463 547 611 664 759 1483 3152 3347 3437", "structure_Å": "N1 0.00 0.00 2.04; H2 -0.72 -0.55 2.53; H3 1.77 -1.01 2.06; H4 0.10 0.89 2.53; O5 2.40 -1.38 1.38; Co(s) 0.00 0.01 0.17; Co(s) 1.24 -2.21 0.02; Co(s) 3.80 -2.18 0.09; Co(s) 2.54 0.04 0.02"}}, "notes_on_the_results": {"doubts": ["The minimum just before the top, with the reactants side by side, lies 0.15 eV below them apart, so the barrier from there is that much higher."]}, "run_times": ["a search for a fragment's poses with the learned potential PET-MAD (68 atoms): 150 s on 16 vCPUs (Intel Xeon).", "a search for a step's saddles with the learned potential PET-MAD (69 atoms): 2,167 s on 16 vCPUs (Intel Xeon).", "rev-vdW-DF2 search for a saddle and its ends in our DFT code, with the learned potential PET-MAD choosing the steps, 2 runs (69 atoms): 553 to 3,166 s each on 16 vCPUs (AMD EPYC, Intel Xeon).", "rev-vdW-DF2 relaxation of a slab in our DFT code (64 atoms): 82 s on 16 vCPUs (Intel Xeon).", "rev-vdW-DF2 single point on a slab in our DFT code, with a search for lower electronic states, 3 runs (64 to 69 atoms): 138 to 294 s each on 16 vCPUs (AMD EPYC, Intel Xeon).", "r²SCAN+rVV10 single point on a slab in our DFT code, with a search for lower electronic states, 2 runs (64 to 69 atoms): 241 to 575 s each on 16 vCPUs (AMD EPYC, Intel Xeon).", "optB88-vdW single point on a slab in our DFT code, with a search for lower electronic states, 2 runs (64 to 69 atoms): 224 to 277 s each on 16 vCPUs (AMD EPYC, Intel Xeon).", "RPBE single point on a slab in our DFT code, with a search for lower electronic states, 2 runs (64 to 69 atoms): 124 to 510 s each on 16 vCPUs (AMD EPYC, Intel Xeon).", "searches for saddles and their ends with a learned potential, and not DFT (69 atoms): 32 s on one shared H100.", "rev-vdW-DF2 force constants of an adsorbate by finite differences in our DFT code (69 atoms): 1,548 s on 16 vCPUs (Intel Xeon)."]}